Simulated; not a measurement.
{"formula": "CaCo2SbN", "space_group": "Cmcm", "property": "magnetic ground state among collinear orders", "method": {"name": "r²SCAN", "program": "dft", "known_error": "On metals of V to Ni other than oxides and halides in our tests, it told rightly whether a magnet has a net moment or is an antiferromagnet in 82 of 96, made strong magnets' net moments 14% too large on average, and gave moments to 13 of 22 that have no magnetic order. Its competing phases and elements may have used any of our builds. Put on one zero, their energies agreed within 0.13 meV per atom in nine of ten, but about one magnetic run in fifty ended in another state."}, "notes": ["The moments are spins alone, and a site's is that within a sphere whose radius is about 0.4 of its atom's shortest bond.", "The values with spin–orbit coupling rest on a further run, with no atom moved and the spins started along c. All the others leave it out.", "Plain r²SCAN's moments in the antiferromagnetic metals that we tested were about right where the measured ones are large, but 1 to 2 μB too high where those are about 2 μB or less. Plain r²SCAN also gives moments, small or large, to many metals that have no magnetic order.", "r²SCAN puts the magnetic metals Cr, Fe and Co too low in energy beside many of their compounds, so this crystal's energy above the hull may be too high."], "caution": "Some of these results are doubtful; see the notes after them.", "structure": {"cell": {"a": 3.869, "b": 11.712, "c": 6.872}, "sites": [["Ca", "4c", 0, 0.4615, 0.25], ["Co", "8f", 0, 0.1437, 0.0587], ["Sb", "4c", 0, 0.7349, 0.25], ["N", "4a", 0, 0, 0]], "relaxed_in": "r²SCAN", "starting_structure": "a calculated one from the Alexandria database"}, "values": {"magnetic_order": "antiferromagnetic", "kind_of_order_is_decided_in_this_method": true, "net_moment_μB_per_formula_unit": 0.0, "site_moments_μB": {"Co": [1.08, -1.08]}, "with_spin_orbit": {"sizes_of_spin_moments_μB": {"Co": 1.08}}, "without_it_on_the_same_k_points": {"sizes_of_spin_moments_μB": {"Co": 1.08}}, "list_of_orders": [{"order": "the ground state's order (spins opposed in all of the Co–Co pairs at 2.63 Å, all at 3.25 Å and all at 3.46 Å)", "energy_meV_per_magnetic_atom": -62}, {"order": "spins opposed in none of the Co–Co pairs at 2.63 Å, all at 3.25 Å and all at 3.46 Å", "energy_meV_per_magnetic_atom": -35}, {"order": "spins opposed in none of the Co–Co pairs at 2.63 Å, half at 3.25 Å and none at 3.46 Å (0.2 μB on Co)", "energy_meV_per_magnetic_atom": -1.2}, {"order": "no moments", "energy_meV_per_magnetic_atom": 0}]}, "ground_state": {"method": "r²SCAN", "program": "dft", "energy_above_hull_meV_per_atom": 36}, "notes_on_the_results": {"notes": ["By their coarse meshes of k-points, the list's energies can be several meV off.", "Spins are opposed in all of the Co–Co pairs at 2.63 Å and in all at 3.25 Å. The pairs that N bridges at over 140° are Co–N–Co at 3.46 Å (180°), all opposed.", "This is the lowest state found from 21 collinear starts. The list's distances and energies, per Co, are from rougher runs with fewer k-points, on one structure close to the final one. With the two compared states relaxed and with the full k-points, this state lies 41 meV per Co below the state without moments."]}}